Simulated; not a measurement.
{"formula": "Ga2AsP", "space_group": "P-4m2", "property": "band gap's change with temperature", "method": {"name": "the non-adiabatic theory of Allen, Heine and Cardona, with r²SCAN's electrons and harmonic phonons from displaced atoms in a supercell, and a learned potential's thermal expansion", "program": "VASP 6.6.1, with our DFT code for the Born charges, the electronic permittivity and the expansion's effect on the gap; UPET 0.3.1 for the learned potentials; phonopy 4.13.0 to test the phonons; and our own scripts for the force constants, the longest polar waves, Fröhlich's estimate and the expansion", "known_error": "In our tests on tetrahedral group IV, III–V and II–VI semiconductors, 12 slopes near 300 K were typically 12% off measurement, mostly too gentle, and 15 zero-point shifts 40% off (most against the values in Miglio et al., arXiv:2011.12765), mostly too large in size, but other crystals may err far more: in LiH the method missed nearly all of the gap's measured fall from 0 to 300 K."}, "notes": ["Each shift, and each change of the cell, is from the static crystal, whose atoms are at rest. A band edge's shift is positive upward in energy. The edges' wave vectors are the ground state's, and a real or warm crystal may order its valleys otherwise. Excitons, spin–orbit coupling and the phonons' anharmonicity are left out.", "The thermal expansion is by the quasi-harmonic approximation to first order, in the learned potential PET-OMAD, on a structure that the potential relaxed and DFT didn't. Its strains are put on the cell that is given, and DFT gives their effect on the gap.", "Such potentials' expansions are typically 10 to 20% off measurement, and sometimes far more, and they often err on which axis expands more.", "The phonons were calculated in one supercell, of 64 atoms and with one wave vector for its electrons, and interpolated to a mesh of 28×28×20, with a correction for longer polar waves.", "The interpolation has the atoms' dipoles but not their quadrupoles, which overstates the piezoelectric coupling to sound, and can steepen the gap's fall by a few hundredths of a meV/K.", "Fröhlich's binding, αħω, is what the field of the polar phonons alone would give a carrier at its band edge, and is only for comparison. Its mass is the square of the mean of √m over directions and over the edge's bands, a polar phonon's energy from the edge.", "The gap at 300 K is the ground state's gap plus the shift, so it has that gap's error.", "The remaining notes are on the crystal's structure and ground state.", "The gap in r²SCAN is typically 20 to 30% too narrow, by our tests."], "caution": "Some of these results are doubtful; see the notes after them.", "structure": {"cell": {"a": 3.929, "c": 5.559}, "sites": [["Ga", "2g", 0, 0.5, 0.2585], ["As", "1a", 0, 0, 0], ["P", "1c", 0.5, 0.5, 0.5]], "relaxed_in": "r²SCAN", "starting_structure": "an ordered model of a disordered alloy, made by putting other elements into a structure from the Materials Project or the Crystallography Open Database and relaxing it with the learned potential PET-OMat"}, "values": {"slope_at_300_K_meV_per_K": -0.31, "zero_point_shift_meV": -43, "shift_at_300_K_meV": -99, "change_from_0_to_300_K_meV": -56, "band_gap_at_300_K_in_r²SCAN_eV": 1.45, "by_vibrations_at_a_fixed_lattice": {"slope_at_300_K_meV_per_K": -0.36, "zero_point_shift_meV": -58, "shift_at_300_K_meV": -133}, "by_thermal_expansion": {"slope_at_300_K_meV_per_K": 0.05, "zero_point_shift_meV": 15, "shift_at_300_K_meV": 34}, "valence_edge_at_a_fixed_lattice": {"at": "Γ", "slope_at_300_K_meV_per_K": 0.13, "zero_point_shift_meV": 24, "shift_at_300_K_meV": 50}, "conduction_edge_at_a_fixed_lattice": {"at": "M", "slope_at_300_K_meV_per_K": -0.23, "zero_point_shift_meV": -33, "shift_at_300_K_meV": -83}, "frohlich_coupling": {"hole": 0.18, "electron": 0.17}, "frohlich_binding_meV": {"hole": 7, "electron": 7}, "frohlich_mass_m_e": {"hole": 0.39, "electron": 0.36}, "mean_electronic_permittivity": 10.3, "mean_static_permittivity": 12.3, "mean_polar_phonon_meV": 43, "mean_phonon_meV": 27, "rms_displacement_along_one_axis_pm": {"P": {"0 K": 4.7, "300 K": 8.0}, "Ga": {"0 K": 4.2, "300 K": 8.6}, "As": {"0 K": 3.9, "300 K": 8.0}}, "volume_change_in_a_learned_potential_percent": {"0 K": 0.45, "300 K": 0.7}, "axes_change_at_300_K_in_a_learned_potential_percent": {"a": 0.38, "c": -0.05}}, "measured": ["Measured on GaP0.5As0.5 (alloy, F-43m): band gap 2.05 eV.", "Measured on Ga2AsP (alloy, F-43m): band gap 2.0 eV (300 K)."], "ground_state": {"method": "r²SCAN", "program": "our DFT code", "energy_above_hull_meV_per_atom": 8, "band_gap_eV": 1.55, "magnetic_order": "none"}, "notes_on_the_results": {"notes": ["A second learned potential, PET-MAD, gives its own expansion, likewise of a structure that it relaxed, which moves the gap by +11 meV at 0 K and +19 meV at 300 K, with a slope of +0.049 meV/K.", "Halving that mesh moves the shifts at 0 and 300 K by 3 and 0 meV, and the slope by 0.01 meV/K.", "Another valley lies close to the conduction edge, and may shift differently.", "In VASP's runs for the vibrations, the gap between the wave vectors of the ground state's edges is 1.55 eV before any shift."]}, "run_times": {"this_property": ["Our DFT code, r²SCAN single point, 8 runs (4 atoms): from 5 s (245 k-points) to 8 s (490 k-points) on 4 vCPUs, summing to 58 s.", "Our DFT code, r²SCAN DFPT permittivity and Born charges with their ground state (4 atoms, 245 k-points, 1,183-point k-mesh for the density and further k-points of its own for the field's response): 43 s on 4 vCPUs (AMD EPYC).", "The learned potential PET-OMAD, relaxation, and quasi-harmonic phonons in supercells (4-atom unit cell): 87 s on 4 vCPUs (AMD EPYC).", "Our DFT code, r²SCAN single point with band energies, 10 runs (4 atoms, 96 k-points): from 5 s (bands at 45 k-points) to 7 s (bands at 48 k-points) on 4 vCPUs, summing to 61 s.", "The learned potential PET-MAD, relaxation, and quasi-harmonic phonons in supercells (4-atom unit cell): 69 s on 4 vCPUs (Intel Xeon)."]}}